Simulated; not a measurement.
{"formula": "Na2SnGe2O6(OH)2", "space_group": "P-1", "property": "relaxed structure and formation energy", "method": {"name": "r²SCAN", "program": "dft", "known_error": "On oxides and halides in our tests, it missed measured formation enthalpies by 0.07 eV per atom and volumes by 1% on average. Its competing phases and elements may have used any of our builds. Put on one zero, their energies agreed within 0.13 meV per atom in nine of ten, but about one magnetic run in fifty ended in another state."}, "notes": ["The values with spin–orbit coupling rest on a further run, with no atom moved. All the others leave it out.", "The hull is built from a list of measured and predicted phases of these elements, in the same method. Most of those were relaxed by a learned potential and then loosely by DFT, which in a few left the potential's cell as it was.", "A label such as Na1 counts that element's sites, in the structure's order.", "Our list of phases has no other structure of this formula, so none was compared.", "The gap in r²SCAN is typically 20 to 30% too narrow, by our tests."], "structure": {"cell": {"a": 5.537, "b": 5.867, "c": 11.365, "alpha": 88, "beta": 79.7, "gamma": 75.77}, "sites": [["Na", "2i", -0.009, 0.8244, 0.6504], ["Na", "2i", 0.2617, 0.4203, 0.062], ["Sn", "1a", 0, 0, 0], ["Sn", "1f", 0.5, 0, 0.5], ["Ge", "2i", 0.1783, 0.2837, 0.7497], ["Ge", "2i", 0.3261, 0.5604, 0.3748], ["O", "2i", 0.1322, 0.5582, 0.2662], ["O", "2i", 0.1644, 0.0637, 0.1406], ["O", "2i", 0.1576, 0.2526, 0.903], ["O", "2i", 0.2467, 0.8323, 0.4466], ["O", "2i", 0.2802, 0.3219, 0.4627], ["O", "2i", 0.2945, 0.0249, 0.6687], ["O", "2i", 0.3135, 0.7388, 0.938], ["O", "2i", 0.3595, 0.496, 0.7079], ["H", "2i", 0.3414, 0.982, 0.1256], ["H", "2i", 0.3131, 0.7011, 0.8557]], "relaxed_in": "r²SCAN", "before_relaxation": {"source": "a calculated one from the Materials Project", "space_group": "P-1", "cell": {"a": 5.678, "b": 5.951, "c": 11.475, "alpha": 87.62, "beta": 80.51, "gamma": 75.49}, "sites": [["Na", "2i", 0.0024, 0.8194, 0.6467], ["Na", "2i", 0.2824, 0.3878, 0.064], ["Sn", "1a", 0, 0, 0], ["Sn", "1f", 0.5, 0, 0.5], ["Ge", "2i", 0.1822, 0.2762, 0.7512], ["Ge", "2i", 0.3293, 0.5617, 0.3714], ["O", "2i", 0.1315, 0.5688, 0.2616], ["O", "2i", 0.1495, 0.058, 0.1475], ["O", "2i", 0.1768, 0.2378, 0.9028], ["O", "2i", 0.2501, 0.8304, 0.445], ["O", "2i", 0.2822, 0.3207, 0.4564], ["O", "2i", 0.2956, 0.0242, 0.6664], ["O", "2i", 0.2956, 0.7229, 0.9455], ["O", "2i", 0.3595, 0.4911, 0.7093], ["H", "2i", 0.279, 0.9193, 0.1565], ["H", "2i", 0.2921, 0.6896, 0.8628]]}}, "values": {"formation_energy_eV_per_atom": -1.76, "energy_above_hull_meV_per_atom": 0, "cohesive_energy_eV_per_atom": 4.46, "band_gap_eV": 3.65, "gap_is_direct": false, "least_direct_gap_eV": 3.68, "density_g_per_cm3": 4.15, "volume_Å3_per_atom": 11.74, "magnetic_order": "none", "formation_energy_with_spin_orbit_eV_per_atom": -1.758, "band_gap_with_spin_orbit_eV": 3.65, "least_direct_gap_with_spin_orbit_eV": 3.68, "dimensions_of_bonding": 3, "is_polar": false, "nearest_neighbours_Å": {"O–H": 0.97, "Ge–O": 1.72, "Sn–O": 2.04, "Na–O": 2.31}, "neighbours": {"Na1": "7 O at 2.32 to 2.60 Å", "Na2": "6 O at 2.31 to 2.60 Å", "Sn1 and Sn2": "6 O at 2.04 to 2.09 Å [SnO₆ octahedron]", "Ge1 and Ge2": "4 O at 1.72 to 1.79 Å [GeO₄ tetrahedron, angles 102 to 117°]", "O1": "2 Ge at 1.78 Å (134° apart) and 2 Na at 2.41 and 2.60 Å", "O2 and O7": "1 H at 0.97 Å, 1 Sn at 2.05 to 2.06 Å and 2 Na at 2.31 to 2.43 Å", "O3": "1 Ge at 1.73 Å, 1 Sn at 2.09 Å and 2 Na at 2.31 and 2.60 Å", "O4": "1 Ge at 1.74 Å, 1 Sn at 2.08 Å (Ge–O–Sn 126°) and 2 Na at 2.46 and 2.49 Å", "O5 and O6": "1 Ge at 1.72 to 1.73 Å, 1 Sn at 2.04 to 2.06 Å (Ge–O–Sn 124 to 136°) and 1 Na at 2.32 to 2.46 Å", "O8": "2 Ge at 1.78 and 1.79 Å (126° apart) and 1 Na at 2.60 Å", "H1": "1 O at 0.97 Å, facing 1 O at 2.74 Å (O–H···O 177°, beyond van der Waals contact)", "H2": "1 O at 0.97 Å, facing 1 O at 2.04 Å (O–H···O 158°)"}, "shortest_distances_of_other_pairs_Å": {"Na–Na": 3.1, "Na–Ge": 3.14, "Ge–Ge": 3.18, "Na–Sn": 3.3, "Sn–Ge": 3.33}, "lowest_mixture_of_other_formulas": [{"formula": "Na4Ge9O20", "space_group": "I4_1/a", "share_of_atoms": 0.419, "formation_energy_eV_per_atom": -1.894, "structure_is_from": "the Materials Project"}, {"formula": "Na2Sn(OH)6", "space_group": "P-3", "share_of_atoms": 0.333, "formation_energy_eV_per_atom": -1.429, "structure_is_from": "OQMD"}, {"formula": "SnO2", "space_group": "P4_2/mnm", "share_of_atoms": 0.133, "formation_energy_eV_per_atom": -1.869, "structure_is_from": "the Materials Project"}, {"formula": "Na2GeO3", "space_group": "Cmc2_1", "share_of_atoms": 0.114, "formation_energy_eV_per_atom": -1.948, "structure_is_from": "the Materials Project"}], "energy_above_that_mixture_meV_per_atom": -18}, "measured": ["Measured: density 4.24 g/cm³ (single crystal, X-ray density).", "Measured: volume 11.45 Å³/atom (diffraction)."], "notes_on_the_results": {"notes": ["DFT reaches this structure both by itself and after a learned potential has taken the relaxation's first steps. No distortion of lower symmetry was looked for, except any that an order of spins or orbitals brings, so the crystal may be unstable against one.", "Through its 7 O, Na1 shares edges with 2 Na, 2 Sn and 2 Ge, and corners with 1 Sn and 4 Ge. Through its 6 O, Na2 shares edges with 3 Na, 2 Sn and 1 Ge, and corners with 1 Sn and 2 Ge. Through its 6 O, Sn1 shares edges with 4 Na, and corners with 4 Na and 2 Ge. Through its 6 O, Sn2 shares edges with 4 Na, and corners with 6 Ge. Through its 4 O, Ge1 shares edges with 2 Na, and corners with 2 Na, 2 Sn and 2 Ge (Ge–O–Ge 126 to 134°). Through its 4 O, Ge2 shares an edge with 1 Na, and corners with 4 Na, 2 Sn and 2 Ge (Ge–O–Ge 126 to 134°).", "The formation energy is relative to bcc Na, grey Sn, diamond Ge, O₂ molecules and H₂ molecules.", "The relaxed crystal is itself among the listed phases, one from the Materials Project, and the Materials Project or the COD lists a sample in its space group.", "No moments survive from a start with parallel spins.", "The band gap is indirect, from the zone-boundary point k = (0.5, 0, 0) to Γ. The least direct gap lies at Γ. Here k is in the reciprocal axes of the conventional cell."]}, "run_times": {"relaxation_and_ground_state": ["The learned potential PET-MAD, first guess at the structure, which DFT may not use (30 atoms): 17 s on 4 vCPUs (Intel Xeon).", "r²SCAN single point, 3 runs (30 atoms): from 13 s (30 k-points, spin-polarised) to 17 s (120 k-points) on 16 vCPUs (AMD EPYC), summing to 44 s.", "r²SCAN single point (30 atoms, 24 k-points): 15 s on 4 vCPUs (AMD EPYC).", "r²SCAN relaxation, 2 runs (30 atoms): 14 s (30 k-points, 6 steps) and 16 s (24 k-points, 7 steps) on 16 vCPUs (AMD EPYC).", "r²SCAN single point with band energies, 2 runs (30 atoms, 30 k-points): 13 s (bands at 30 k-points) and 32 s (bands at 133 k-points) on 16 vCPUs (AMD EPYC).", "r²SCAN+SOC single point with band energies (30 atoms, 24 k-points, bands at 12 k-points): 25 s on 16 vCPUs (AMD EPYC).", "Together these used 41 vCPU-minutes."]}}